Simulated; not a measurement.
{"formula": "LaCeMn2Sb2O2", "space_group": "P4mm", "property": "Bader charges", "method": {"name": "r²SCAN, with Bader's analysis of the density", "program": "our DFT code", "known_error": "In our tests on over 100 crystals, our DFT code's and VASP's mean charges of an element differed by 0.01 e in the median, and by about 0.3 e at most, in perchlorates, where our DFT code's match a calculation with all the electrons."}, "notes": ["A Bader charge is not an oxidation state: in a salt it's usually smaller, and in an alloy it also counts how the atoms share the space.", "Our own script averages the atoms' charges, and gives any maximum of the density on a bond between two like atoms of a non-metal or metalloid to those atoms.", "The values leave out spin–orbit coupling.", "The remaining notes are on the crystal's structure and ground state.", "r²SCAN leaves the 4f electron of trivalent Ce at the Fermi level, which can make an insulator a metal. A partly filled 4f shell has several states in r²SCAN, and a calculation can end in one that is up to 0.1 eV per atom above the lowest.", "Beside the open 4f shell of trivalent Ce, Eu or Yb, the gap in r²SCAN usually opens at the 4f levels, and was 4 to 8 times too narrow in our tests on five oxides.", "r²SCAN can choose the wrong magnetic order, or give one to a crystal that really has none."], "caution": "The crystal's structure or ground state is in some doubt; see the notes after the results.", "values": {"mean_charges_e": {"La": 2.0, "Ce": 1.99, "Mn": 0.63, "Sb": -1.27, "O": -1.36}, "mean_basin_volumes_Å3": {"La": 20.4, "Ce": 19.9, "Mn": 15.4, "Sb": 36.2, "O": 13.7}}, "structure": {"cell": {"a": 4.229, "c": 9.557}, "sites": [["La", "1a", 0, 0, 0], ["Ce", "1b", 0.5, 0.5, 0.2368], ["Mn", "2c", 0.5, 0, 0.6168], ["Sb", "1a", 0, 0, 0.4375], ["Sb", "1b", 0.5, 0.5, 0.7965], ["O", "2c", 0.5, 0, 0.1206]], "relaxed_in": "r²SCAN", "starting_structure": "a calculated one from the Open Quantum Materials Database"}, "ground_state": {"method": "r²SCAN", "program": "our DFT code", "energy_above_hull_meV_per_atom": 0, "magnetic_order": "ferrimagnetic", "kind_of_order_is_decided_in_this_method": false}, "notes_on_the_results": {"notes": ["The remaining notes are on the crystal's structure and ground state.", "The magnetic order is undecided, since most of the net moment is that of Ce spins, alone or in chains or layers, on which the other spins' couplings largely cancel, and no order was obtained that differs only in that these alternate.", "In its magnetic order, a distortion shifts atoms by up to 0.01 Å, which is averaged out in the structure that is given."]}, "run_times": {"this_property": ["Our DFT code, r²SCAN single point with Bader charges (8 atoms, 252 k-points, spin-polarised): 3.1 min on 4 vCPUs (Intel Xeon)."]}}